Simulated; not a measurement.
{"formula": "WO2(TeO3)", "space_group": "Cc", "property": "electric field gradients and quadrupole couplings", "method": {"name": "r²SCAN", "program": "dft", "known_error": "In our tests on 74 crystals, 83 quadrupole couplings of various elements lay typically 10% from the measured ones, and within 25% four times in five, though small ones can be far off."}, "notes": ["The gradients are for atoms at rest. Vzz is the tensor's principal value of largest size. A coupling is the size of eQVzz/h, for the isotope's tabulated quadrupole moment Q (Stone, IAEA, INDC(NDS)-0833, 2021). A site's number counts its element's sites in the structure's order.", "Spin–orbit coupling is left out, which can move the gradients at and beside W and Te. In our tests it moved some heavy elements' by next to nothing, and Bi's in Bi₂Se₃ by over half.", "We haven't compared a gradient at W with measurement, so the known error doesn't cover it.", "The remaining notes are on the crystal's structure and ground state.", "The gap in r²SCAN is typically 20 to 30% too narrow, by our tests."], "values": {"sites": {"W": {"Vzz_1e21_V_per_m2": -27.9, "asymmetry": 0.48}, "Te": {"Vzz_1e21_V_per_m2": -45.4, "asymmetry": 0.27}, "O1": {"Vzz_1e21_V_per_m2": 11.4, "asymmetry": 0.61, "Vzz_axis": "towards a neighbouring Te", "isotope": "17O", "quadrupole_coupling_size_MHz": 7.07, "highest_NQR_line_MHz": 1.99}, "O2": {"Vzz_1e21_V_per_m2": -3.14, "asymmetry": 0.56, "Vzz_axis": "at 46° to its shortest bond (to W)", "isotope": "17O", "quadrupole_coupling_size_MHz": 1.95, "highest_NQR_line_MHz": 0.554}, "O3": {"Vzz_1e21_V_per_m2": 10.2, "asymmetry": 0.18, "Vzz_axis": "towards a neighbouring Te", "isotope": "17O", "quadrupole_coupling_size_MHz": 6.3, "highest_NQR_line_MHz": 1.88}, "O4": {"Vzz_1e21_V_per_m2": 11.1, "asymmetry": 0.51, "Vzz_axis": "towards a neighbouring Te", "isotope": "17O", "quadrupole_coupling_size_MHz": 6.88, "highest_NQR_line_MHz": 1.97}, "O5": {"Vzz_1e21_V_per_m2": -4.95, "asymmetry": 0.4, "Vzz_axis": "at 87° to its shortest bond (to W)", "isotope": "17O", "quadrupole_coupling_size_MHz": 3.06, "highest_NQR_line_MHz": 0.892}}}, "structure": {"cell": {"a": 8.432, "b": 6.628, "c": 7.568, "beta": 110.94}, "sites": [["W", "4a", 0, 0.0067, 0], ["Te", "4a", 0.0165, 0.4672, 0.7432], ["O", "4a", 0.0249, 0.2836, 0.5506], ["O", "4a", 0.2176, 0.0424, 0.0532], ["O", "4a", 0.2494, 0.446, 0.8841], ["O", "4a", 0.4468, 0.2216, 0.3912], ["O", "4a", 0.4859, 0.4298, 0.7228]], "relaxed_in": "r²SCAN", "starting_structure": "a calculated one from the Alexandria database"}, "ground_state": {"method": "r²SCAN", "program": "dft", "energy_above_hull_meV_per_atom": 47, "magnetic_order": "none"}, "notes_on_the_results": {"notes": ["By Löwdin's projections, O1's p orbital along the axis of Vzz holds 1.47 electrons, and the two across it 1.77 each on average; O3's p orbital along the axis of Vzz holds 1.50 electrons, and the two across it 1.78 each on average; O4's p orbital along the axis of Vzz holds 1.47 electrons, and the two across it 1.76 each on average. These counts move charge from anions to cations, so they compare only between sites with like neighbours, and to about 0.03 electron. In our tests such counts followed large changes of a gradient, but not always those of about 10%."]}, "run_times": {"this_property": ["r²SCAN single point with electric field gradients (14 atoms, 196 k-points): 25 s on 4 vCPUs (AMD EPYC).", "r²SCAN single point (14 atoms, 196 k-points): 32 s on 4 vCPUs (AMD EPYC).", "Together these used 3.8 vCPU-minutes."]}}